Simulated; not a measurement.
{"step": "MoO2I2* → MoOI2* + O*", "face": "hexagonal MoSi₂(10-11)", "about": "Part of a network of reactions for the thermal atomic layer deposition of MoSi2 on itself. The slab was cut from the crystal at rev-vdW-DF2's lattice (a = 4.612, c = 6.600 Å), and is 6.8 Å thick, with its lowest 45% of atoms held and Si outermost. In rev-vdW-DF2 it had the lowest surface energy, by only 0.7%, of 24 endings of 6 low-index faces that aren't polar, each in its smallest cell, at chemical potentials midway between those of the film's equilibria with its two neighbouring solids. In rev-vdW-DF2's tests of this slab with Cl, CO and an adatom, a finer k-mesh than the energies' moved an energy of adsorption by up to 0.02 eV (1.5%), a wider cell (where the site was the same) by 0.02 eV (1.3%), and more held layers by 0.03 eV (2.0%), where the percentages are of those energies' mean size. The solid MoSi2 of a cycle's reactions is the usual form, against which this one's static energy is +0.028 eV an atom in rev-vdW-DF2. The film is taken to be this form of the crystal, though it may grow in another, or be amorphous.", "method": "Plane-wave PAW DFT in our DFT code. rev-vdW-DF2 made the structures and vibrations, from starts that learned potentials proposed, and r²SCAN+rVV10, optB88-vdW and RPBE are single points on those structures. optB88-vdW is close kin to rev-vdW-DF2, so their agreement shows little, and RPBE has no dispersion, so it binds large fragments too weakly. A star marks what is adsorbed. Each fragment is alone in its cell on a clean face, where a film that grows is crowded and rough. Energies are electronic, with no zero-point energy unless they say so. The slab is Mo18Si42, with its lowest 27 atoms held, in a cell of 1.07 nm² by 22.5 Å, with a dipole correction. Its k-mesh is 2×2 shifted for structures and 3×3 for energies, which are extrapolated from a Gaussian smearing of 0.2 eV. Each energy had a search for lower electronic states. rev-vdW-DF2's also tested for a magnet, and the other methods have spin only where it found one. Wavenumbers are with the slab held still, so by the reduced mass the stretch of a bond to one of its atoms is too low, by up to about half where that atom is much the lighter. Reactants and products are each at their lowest found, and apart, from runs that aren't among those timed here. For a metal complex that any cycle doses, a whole silane, H2, O2, O3 and N2O, that is only among the forms in which it lands from the gas. Free molecules and solids were relaxed in rev-vdW-DF2 too, in cells and meshes of their own, and each method has one cutoff for them and the slab. Atoms count as bonded within 1.22 times the sum of their covalent radii plus 0.1 Å, and hollows of different stacking aren't told apart.", "search": "The learned potential PET-MAD began 18 scans and 40 guesses with the bonds half made, and refined the lowest, which it also tried at 24 other places. Another learned potential climbed from 32 copies of the lowest tops. DFT tried 3 of the lowest paths, and a lower one may exist. Moves between sites and conformers are taken to be faster than the step. One calculator jumped between all these structures, which is the likely cause of any warning on its trajectory's energy.", "known_errors": ["Against 15 barriers of small molecules on Ru, Rh, Ir and NiAl, derived from measurements (three are those of functionals that match molecular beams, one of them RPBE), the mean absolute error was 0.41 eV (46% of the mean size) in rev-vdW-DF2, 0.50 (55%) in r²SCAN+rVV10, 0.35 (39%) in optB88-vdW and 0.16 (18%) in RPBE. On average rev-vdW-DF2 put the 7 from the gas 0.56 eV (77%) too low, the 5 splittings on the surface 0.29 eV (31%) too low and the 3 recombinations 0.28 eV (22%) too high. In rev-vdW-DF2, 29 differences between them of over 0.2 eV (0.87 on average) were 58% off, and 86% had the right sign. So rev-vdW-DF2 missed our pass mark (0.2 eV and 25%, with differences under 50% off and 85% right in sign). RPBE met it. Trends between faces are barely tested. No measured case had a halogen, a precursor or a large ligand, or was on Mo or a silicide.", "In all 26 whole reactions that were checked against tabulated enthalpies (of metal halides, carbonyls and RuO₄), all four methods put the way from the gaseous precursor to the film too far uphill, by a mean 1.6 to 1.9 eV a molecule (47% to 57% of the mean size). Their spread doesn't show this error, and how it's shared among the steps is unknown.", "A random 162 steps were searched again on PET-MAD alone, about three times as hard and from another seed. In rev-vdW-DF2 its top was over 0.1 eV lower (about 14% of a typical barrier) in 24, and that much higher in 11. Only 10 of the lower ones were converged saddles that lead to the products, and those were at most 0.5 eV lower.", "As a test of the program alone, VASP made r²SCAN+rVV10 single points on the same structures for 1099 steps of smaller fragments without spin. Its barriers differed from our DFT code's by a mean 0.004 eV (0.6% of their mean size), and by at most 0.03."], "outcome": "The top is a saddle that was converged on DFT's forces, with a negative curvature along its mode. DFT relaxations from its two sides gave the structures before and after it. Those could stop at 0.05 eV/Å, so either may be a shelf and no true minimum.", "top_above_the_reactants_eV": {"rev-vdW-DF2": 0.69, "r²SCAN+rVV10": 0.78, "optB88-vdW": 0.64, "RPBE": 0.59, "range": "0.19 eV, 28% of their mean size (0.14 eV without RPBE)"}, "top_above_the_free_molecule_eV": {"rev-vdW-DF2": -2.92, "r²SCAN+rVV10": -3.29, "optB88-vdW": -2.97, "RPBE": -1.1, "range": "2.19 eV, 85% of their mean size (0.37 eV without RPBE)", "signs": "agree"}, "reaction_energy_eV": {"rev-vdW-DF2": -0.58, "r²SCAN+rVV10": -0.51, "optB88-vdW": -0.63, "RPBE": -0.64, "range": "0.13 eV, 22% of their mean size (0.12 eV without RPBE)", "signs": "agree"}, "rates": {"about": "By transition-state theory, at kT/h over the highest in free energy of the top and the two sides, with no tunnelling, diffusion or count of equivalent paths. Where two fragments meet, a constant is per site, and is to be multiplied by both coverages. The adsorbate's atoms vibrate harmonically on a rigid slab, with imaginary modes and those under 50 cm⁻¹ raised to that, which understates the entropy of what is loosely bound.", "°C": [200, 300, 400], "forward": {"rev-vdW-DF2_zero_point_change_to_the_top_eV": -0.02, "rev-vdW-DF2_prefactor_over_the_top_at_300_°C_per_s": "1.1e+13", "log10_rate_constant_per_s": {"rev-vdW-DF2": [5.8, 7.1, 8.0], "r²SCAN+rVV10": [4.9, 6.4, 7.4], "optB88-vdW": [6.4, 7.6, 8.4], "RPBE": [6.9, 8.0, 8.8], "range": [2.0, 1.6, 1.4], "range_without_RPBE": [1.5, 1.2, 1.0]}}, "backward": {"rev-vdW-DF2_zero_point_change_to_the_top_eV": -0.02, "rev-vdW-DF2_prefactor_over_the_top_at_300_°C_per_s": "1.1e+13", "log10_rate_constant_per_s": {"rev-vdW-DF2": [-0.4, 2.0, 3.7], "r²SCAN+rVV10": [-0.6, 1.8, 3.5], "optB88-vdW": [-0.3, 2.0, 3.7], "RPBE": [0.1, 2.4, 4.0], "range": [0.7, 0.6, 0.5], "range_without_RPBE": [0.3, 0.2, 0.2]}}, "from_the_gas": {"about": "Of an ideal gas that is trapped at every collision, and then either leaves or takes this step, on 15 sites a nm².", "collisions_per_site_and_s_at_10_Pa": [4100.0, 3800.0, 3500.0], "log10_chance_per_collision": {"rev-vdW-DF2": [0.0, 0.0, 0.0], "r²SCAN+rVV10": [0.0, 0.0, 0.0], "optB88-vdW": [0.0, 0.0, 0.0], "RPBE": [0.0, 0.0, 0.0], "range": [0.0, 0.0, 0.0], "range_without_RPBE": [0.0, 0.0, 0.0]}}}, "in_rev-vdW-DF2": {"apart": {"MoO2I2*": "Mo to 2 Mo and 3 Si; I to 1 Si; O to 1 Si; O to 1 Mo and 1 Si", "MoOI2*": "Mo to 2 Mo and 3 Si; I to 1 Si; O to 1 Mo and 1 Si", "O*": "O to 2 Si"}, "along_the_path": {"before": {"eV_against_the_top_on_the_structures_mesh": -0.57, "parting_Mo1–O4_Å": 2.07, "bonded": "Mo to 2 Mo and 3 Si; I to 1 Si (×2); O to 1 Si; O to 1 Mo and 1 Si"}, "top": {"eV_against_the_top_on_the_structures_mesh": 0.0, "parting_Mo1–O4_Å": 3.16, "bonded": "Mo to 2 Mo and 3 Si; I to 1 Si; O to 1 Si; O to 1 Mo and 1 Si"}, "after": {"eV_against_the_top_on_the_structures_mesh": -1.43, "parting_Mo1–O4_Å": 3.89, "bonded": "Mo to 2 Mo and 3 Si; I to 1 Si (×2); O to 2 Si; O to 1 Mo and 1 Si"}}, "at_the_top": {"bonds_to_the_slab_Å": {"Mo1–Si(s)": [2.42, 2.86, 3.07], "Mo1–Mo(s)": [2.61, 2.78], "I3–Si(s)": [2.76], "O4–Si(s)": [1.56], "O5–Si(s)": [1.73], "O5–Mo(s)": [2.15]}, "own_bonds_Å": {"Mo1–I2": 2.7, "Mo1–I3": 2.83, "Mo1–O5": 1.97}, "bader_charge_e": -2.42, "bader_charges_e": {"Mo1": 0.89, "I2": -0.31, "I3": -0.3, "O4": -1.37, "O5": -1.32}, "work_function_eV": {"clean": 5.07, "with_it": 5.38}, "d_band_centre_of_the_bonded_atoms_when_clean_eV": -0.19, "largest_move_of_a_slab_atom_Å": 0.48, "wavenumbers_cm-1": "127i 32 39 42 72 89 103 125 166 206 223 345 395 633 849", "structure_Å": "Mo1 0.00 0.00 0.73; I2 1.03 1.20 2.92; I3 -1.12 -2.11 2.25; O4 2.68 -1.51 1.46; O5 -1.80 0.77 0.50; Mo(s) 0.43 -1.06 -1.61; Mo(s) -0.90 1.83 -1.15; Si(s) 1.58 1.41 -0.42; Si(s) -1.68 -2.28 -0.45; Si(s) 2.35 -1.42 -0.07; Si(s) -3.41 0.29 0.12"}}, "doubts": ["Some of these results are doubtful; see the notes after them."], "notes_on_the_results": {"doubts": ["On PET-MAD the molecule broke as it landed in 28 of 112 tries, so it probably also has a faster way to split than this one."]}, "run_times": ["a search for a fragment's poses with the learned potential PET-MAD (65 atoms): 796 s on 16 vCPUs (Intel Xeon).", "a search for a step's saddles with the learned potential PET-MAD (65 atoms): 1,081 s on 16 vCPUs (Intel Xeon).", "rev-vdW-DF2 search for a saddle and its ends in our DFT code, with the learned potential PET-MAD choosing the steps (65 atoms): 1,274 s on 16 vCPUs (Intel Xeon).", "rev-vdW-DF2 relaxation of a slab in our DFT code (60 atoms): 35 s on 16 vCPUs (Intel Xeon).", "rev-vdW-DF2 single point on a slab in our DFT code, with a search for lower electronic states, 3 runs (60 to 65 atoms): 17 to 202 s each on 16 vCPUs (AMD EPYC).", "r²SCAN+rVV10 single point on a slab in our DFT code, with a search for lower electronic states, 2 runs (60 to 65 atoms): 50 to 61 s each on 16 vCPUs (AMD EPYC).", "optB88-vdW single point on a slab in our DFT code, with a search for lower electronic states, 2 runs (60 to 65 atoms): 58 to 101 s each on 16 vCPUs (Intel Xeon).", "RPBE single point on a slab in our DFT code, with a search for lower electronic states, 2 runs (60 to 65 atoms): 26 to 34 s each on 16 vCPUs (AMD EPYC, Intel Xeon).", "searches for saddles and their ends with a learned potential, and not DFT (65 atoms): 26 s on one shared H100.", "rev-vdW-DF2 force constants of an adsorbate by finite differences in our DFT code (65 atoms): 376 s on 16 vCPUs (AMD EPYC)."]}